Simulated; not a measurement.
{"formula": "NaNpSn2Cl8", "space_group": "P-1", "property": "refractive index and optical absorption", "method": {"name": "r²SCAN+rVV10 by independent particles, moved to HSE06's gap, without excitons, local fields, phonons or spin–orbit coupling", "program": "dft", "known_error": "We have no test on magnets, and in our tests on 54 other crystals with direct gaps over 1.2 eV, it missed the refractive index measured below the gap by 3% on average."}, "notes": ["In a magnet one shift for all transitions is crude, and those within an ion's own shell, which colour many such crystals, are missing. With Np, spin–orbit coupling could lower the edge by anything from almost nothing to about 1.2 eV, and no value from this spectrum is corrected for that. If p, d or f levels of Np form a band edge, spin–orbit coupling mixes them, which can brighten a weak or forbidden transition, though not one that parity forbids, and can shrink the spread between polarisations. r²SCAN+rVV10 misplaces the f levels of Np, so the transitions from or to them are unreliable.", "Spin–orbit coupling, which is left out, splits a partly filled f shell, and may change the gap and this spectrum markedly.", "The onsets share the error of HSE06's gap. We have no test on such magnets, and in our tests on four magnetic dioxides of actinides HSE06 missed the measured gap by 0.3 eV on average.", "The remaining notes are on the crystal's structure and ground state.", "A partly filled 5f shell has several states in r²SCAN, and a calculation can end in one that is up to 0.1 eV per atom above the lowest, with another gap and another ranking of the magnetic orders.", "The ground state's moments on neptunium are the spins alone, without the orbital moments that spin–orbit coupling brings. The real moments on neptunium, and their order, may be quite different, or they may vanish.", "r²SCAN puts the filled 5f levels of neptunium too high and the empty ones too low, so the real gap may be much wider than r²SCAN's, as it was by 1.5 to 2 eV in our tests of three dioxides.", "r²SCAN+rVV10 can choose the wrong magnetic order, or give one to a crystal that really has none."], "caution": "The crystal's structure or ground state is in some doubt; see the notes after the results.", "values": {"refractive_index_at_long_wavelengths": 1.88, "electronic_permittivity": 3.55, "refractive_index_at_589_nm": 1.93, "refractive_index_at_589_nm_by_polarisation": {"at 34° from a": 1.89, "at 42° from b": 1.93, "at 35° from c": 1.98}, "birefringence_at_long_wavelengths": 0.073, "birefringence_at_589_nm": 0.088, "abbe_number": 24, "onset_of_direct_absorption_at_1_per_μm_eV": 3.69, "onset_above_band_gap_eV": 0.48, "onset_of_direct_absorption_at_10_per_μm_eV": 5.37, "direct_absorption_at_589_nm_per_μm": 0, "efficiency_of_an_ideal_solar_cell_0.5_μm_thick_by_direct_absorption_percent": 0.8}, "structure": {"cell": {"a": 5.99, "b": 6.575, "c": 8.774, "alpha": 89.27, "beta": 90.73, "gamma": 90.16}, "sites": [["Na", "1a", 0, 0, 0], ["Np", "1b", 0, 0, 0.5], ["Sn", "2i", 0.4671, 0.4954, 0.2372], ["Cl", "2i", 0.2106, 0.8156, 0.7468], ["Cl", "2i", 0.2651, 0.887, 0.2611], ["Cl", "2i", 0.2496, 0.3434, 0.5483], ["Cl", "2i", 0.2687, 0.338, 0.956]], "relaxed_in": "r²SCAN+rVV10", "starting_structure": "a calculated one from the Alexandria database"}, "ground_state": {"method": "r²SCAN+rVV10", "program": "dft", "energy_above_hull_meV_per_atom": 73, "magnetic_order": "ferromagnetic", "kind_of_order_is_decided_in_this_method": false}, "notes_on_the_results": {"notes": ["Every transition is moved up by 1.49 eV, which makes the least direct gap 3.33 eV, as in HSE06. The band gap in HSE06 is 3.21 eV, and without phonons nothing is absorbed between the two.", "The transition across r²SCAN+rVV10's least direct gap, at Γ, is forbidden or nearly so: its Kane energy 2|p|²/m is under 0.01 eV. The first transition at that point whose mean Kane energy is 1 eV or more lies 2.93 eV higher.", "Direct absorption that is under 1 per μm, but can still matter in a thick piece, begins at the least direct gap of 3.33 eV.", "Some polarisation reaches 1 per μm at 3.53 eV, and at 4.17 eV all of them do, a spread of 0.64 eV. The first polarisation lies at 49° from b and the last at 38° from c, 90° apart. In between, the strongest absorption falls back to 0.84 per μm, at 3.63 eV.", "Up to 10 eV, the mean ε₂, smoothed by 0.1 eV, has peaks of 3.7 at 6.6 eV and 4.9 at 8.0 eV.", "The remaining notes are on the crystal's structure and ground state.", "The magnetic order is undecided, since the lowest states are too close to rank with confidence.", "The gap depends on the order: in r²SCAN+rVV10 and on the same k-points, another state, with opposed spins and no net moment, has a gap that is 0.06 eV wider."]}, "run_times": {"this_property": ["HSE06 single point with band energies, 2 runs (12 atoms, 24 k-points, bands at 4 k-points, spin-polarised): 4.9 to 8.3 min each on 16 vCPUs.", "PBEsol+U single point, 2 runs (12 atoms, 8 k-points, spin-polarised): 17 to 35 s each on 4 vCPUs (Intel Xeon).", "PBEsol+U search for the lowest filling of the orbitals (12 atoms, 8 k-points, spin-polarised, light settings): 27 s on 4 vCPUs (Intel Xeon).", "r²SCAN+rVV10 single point with independent-particle optics, 2 runs (12 atoms, 144 k-points, spin-polarised): 2.0 min (1 k-point for the optics, 35 empty bands) and 22 min (74 empty bands, k·p interpolation between the k-points) on 16 vCPUs.", "Together these used 10 vCPU-hours."]}}